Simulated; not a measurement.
{"formula": "C11H23Cl2NSi2Ti", "space_group": "P-1", "property": "effective masses", "method": {"name": "r²SCAN+rVV10 without spin–orbit coupling or phonons, as the bare bands' conductivity masses, averaged over each edge's carriers at 300 K", "program": "The DFT code and BoltzTraP2 26.3.1"}, "notes": ["A carrier's mass is the harmonic mean over directions.", "The distance to the next band is the least at one k-point, among the states within 0.1 eV of the edge.", "A density-of-states mass gives the effective density of states at 300 K, and can lie under the conductivity mass where a band isn't parabolic.", "Values are capped at 50 mₑ. A heavier mass is only rough, and the interpolation's noise can make it far too light.", "Coordinates of k are in the reciprocal axes of the conventional cell.", "The remaining notes are on the crystal's structure and ground state.", "In a crystal of molecules, the gap in r²SCAN+rVV10 was typically 35 to 45% narrower than by G₀W₀ in our tests."], "values": {"electron_mass_mₑ": "over 50", "electron_masses_by_direction_mₑ": {"at 2° from a": 38, "at 6° from the normal to the ac plane": "over 50", "normal to the ab plane": "over 50"}, "electron_density_of_states_mass_mₑ": 19, "effective_density_of_conduction_states_at_300_K_per_cm3": 2e+21, "conduction_bottom_at": "zone-boundary point k = (0.5, 0.5, 0)", "distance_to_the_next_conduction_band_eV": 0.0, "hole_mass_mₑ": 41, "hole_masses_by_direction_mₑ": {"at 12° from [10−1]": 25, "at 30° from [111]": 38, "at 19° from the normal to the ac plane": "over 50"}, "hole_density_of_states_mass_mₑ": 12, "effective_density_of_valence_states_at_300_K_per_cm3": 1.1e+21, "valence_top_at": "Γ", "distance_to_the_next_valence_band_eV": 0.15}, "structure": {"cell": {"a": 6.684, "b": 8.711, "c": 13.922, "alpha": 83.97, "beta": 86.74, "gamma": 80.72}, "sites": [["N", "2i", 0.1914, 0.2973, 0.2735], ["H", "2i", 0.005, 0.1355, 0.4628], ["H", "2i", 0.0789, 0.3085, 0.4936], ["H", "2i", 0.1295, 0.2435, 0.9401], ["H", "2i", 0.1622, 0.3062, 0.6852], ["H", "2i", 0.1829, 0.4897, 0.6212], ["H", "2i", 0.1627, 0.587, 0.1029], ["H", "2i", 0.159, 0.9474, 0.022], ["H", "2i", 0.1909, 0.7355, 0.1759], ["H", "2i", 0.2044, 0.1258, 0.5426], ["H", "2i", 0.2359, 0.4564, 0.7451], ["H", "2i", 0.2545, 0.5022, 0.4518], ["H", "2i", 0.2049, 0.6881, 0.388], ["H", "2i", 0.2773, 0.9147, 0.322], ["H", "2i", 0.3702, 0.7002, 0.6736], ["H", "2i", 0.3811, 0.3873, 0.0292], ["H", "2i", 0.3255, 0.859, 0.5854], ["H", "2i", 0.395, 0.5824, 0.159], ["H", "2i", 0.435, 0.5652, 0.3648], ["H", "2i", 0.4273, 0.9096, 0.1601], ["H", "2i", 0.4271, 0.8206, 0.837], ["H", "2i", 0.4344, 0.9082, 0.4198], ["H", "2i", 0.4442, 0.6752, 0.5517], ["H", "2i", 0.5311, 0.9521, 0.3021], ["Ti", "2i", 0.1198, 0.2064, 0.1659], ["Si", "2i", 0.1386, 0.5025, 0.2815], ["Si", "2i", 0.3184, 0.1801, 0.3706], ["C", "2i", 0.1372, 0.4323, 0.6908], ["C", "2i", 0.1358, 0.189, 0.4775], ["C", "2i", 0.2285, 0.19, 0.997], ["C", "2i", 0.2297, 0.6102, 0.1684], ["C", "2i", 0.2427, 0.0358, 0.04], ["C", "2i", 0.2732, 0.5668, 0.3812], ["C", "2i", 0.3616, 0.2664, 0.0443], ["C", "2i", 0.3947, 0.9698, 0.3491], ["C", "2i", 0.3846, 0.0158, 0.1139], ["C", "2i", 0.4346, 0.7555, 0.6074], ["C", "2i", 0.461, 0.1574, 0.1155], ["Cl", "2i", 0.062, 0.9847, 0.7715], ["Cl", "2i", 0.1383, 0.6179, 0.8985]], "relaxed_in": "r²SCAN+rVV10", "starting_structure": "a measured one from the Crystallography Open Database"}, "ground_state": {"method": "r²SCAN+rVV10", "program": "dft", "energy_above_hull_meV_per_atom": 78, "magnetic_order": "none"}, "notes_on_the_results": {"notes": ["Electrons, whose edge lies at the zone-boundary point k = (0.5, 0.5, 0): 38.5 mₑ at 2° from a, 79 at 6° from the normal to the ac plane and 3100 normal to the ab plane, with a harmonic mean of 77. Their density-of-states mass, with all bands and valleys, is 18.8 mₑ. At the edge's own wavevector, the next band lies 0.02 eV higher. Among the states within 0.1 eV of the edge, that vertical distance falls to zero.", "Holes, whose edge lies at Γ: 25.1 mₑ at 12° from [10−1], 38.3 at 30° from [111] and 130 at 19° from the normal to the ac plane, with a harmonic mean of 40.7. Their density-of-states mass, with all bands and valleys, is 12.1 mₑ. At the edge's own wavevector, the next band lies 0.18 eV lower. Among the states within 0.1 eV of the edge, that vertical distance falls to about 0.15 eV.", "The remaining notes are on the crystal's structure and ground state.", "Its volume ends 5% smaller than in the measured structure from which it began. The calculation leaves out thermal and zero-point expansion."], "on_the_method": {"known_error": "We have no test on crystals of molecules or on bands as narrow as its electrons' and holes', whose masses depend strongly on the functional, and whose real carriers often hop as small polarons."}}, "run_times": {"this_property": ["r²SCAN+rVV10 single point with band energies, 5 runs (80 atoms, 18 k-points): from 20 s (bands at 2 k-points) to 2.9 min (bands at 320 k-points) on 16 vCPUs (Intel Xeon), summing to 6.6 min.", "BoltzTraP2, band interpolation and Boltzmann transport (80 atoms, 6 bands, 52 irreducible k-points): 3 s on 4 vCPUs (AMD EPYC).", "Together these used 1.8 vCPU-hours."]}}